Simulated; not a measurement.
{"series": "Loss of I from MHI as a radical, in the gas", "what_changes": "the central atom, M", "about": "These values are gathered from the members' own records, and the series may have further members that aren't given here. A pair of members is compared in the methods that have both. The methods disagree on it if two put it in opposite orders, each by more than any stated margin, and it's otherwise too close to tell if one is within that margin. Signs are counted likewise. A percentage is null where the mean size is within the margin. Agreement between methods doesn't show that they're right.", "quantities": [{"quantity": "the reaction's enthalpy at 298 K, in kJ/mol", "methods_and_checks": ["Single points, in Gaussian bases, on PBE0-D3(BJ) structures, with shared vibrational and spin–orbit terms. CCSD(T) is in a triple-zeta basis, with MP2's correction to quadruple zeta. A member may never have been made. The check that follows covers only the members that are marked as within it. On 36 measured main-group bond enthalpies (nearly all to H, halogens or alkyls, and none of them to Ga or In), ωB97M-V is off by a mean of 10 kJ/mol (3.1%), and passes the marks that were set beforehand."], "members": [{"member": "ZnHI", "note": "It's within the check.", "ωB97M-V": 324.6, "PBE0-D3(BJ)": 328.3, "r²SCAN-D4": 328.1, "ωB97M(2)": 337.4, "CCSD(T)": 339.4}, {"member": "SeHI", "note": "It's within the check. SeH has a degenerate ground state, whose spin–orbit lowering (about 11 kJ/mol to first order) is treated only roughly, and may be missed in part or wholly. Every method shares that error.", "ωB97M-V": 154.7, "PBE0-D3(BJ)": 174.0, "r²SCAN-D4": 168.8, "ωB97M(2)": 168.3, "CCSD(T)": 164.6}, {"member": "TeHI", "note": "It's within the check. TeH has a degenerate ground state, whose spin–orbit lowering (about 22 kJ/mol to first order) is treated only roughly, and may be missed in part or wholly. Every method shares that error.", "ωB97M-V": 142.4, "PBE0-D3(BJ)": 162.3, "r²SCAN-D4": 155.5, "ωB97M(2)": 157.0, "CCSD(T)": 153.1}], "agreement": {"margin": 4.0, "all methods": {"on_each_member's_sign": {"agree": 3, "disagree": 0}, "on_each_pair's_order": {"agree": 3, "disagree": 0}}, "PBE0-D3(BJ) against ωB97M-V": {"on_each_member's_sign": {"agree": 3, "disagree": 0}, "on_each_pair's_order": {"agree": 3, "disagree": 0}, "mean_difference": 14.3, "mean_absolute_difference_as_percent_of_the_mean_size": 6.9, "mean_absolute_difference_in_changes_between_members_as_percent_of_their_mean_size": 8.9}, "r²SCAN-D4 against ωB97M-V": {"on_each_member's_sign": {"agree": 3, "disagree": 0}, "on_each_pair's_order": {"agree": 3, "disagree": 0}, "mean_difference": 10.2, "mean_absolute_difference_as_percent_of_the_mean_size": 4.9, "mean_absolute_difference_in_changes_between_members_as_percent_of_their_mean_size": 5.8}, "ωB97M(2) against ωB97M-V": {"on_each_member's_sign": {"agree": 3, "disagree": 0}, "on_each_pair's_order": {"agree": 3, "disagree": 0}, "mean_difference": 13.7, "mean_absolute_difference_as_percent_of_the_mean_size": 6.6, "mean_absolute_difference_in_changes_between_members_as_percent_of_their_mean_size": 1.0}, "CCSD(T) against ωB97M-V": {"on_each_member's_sign": {"agree": 3, "disagree": 0}, "on_each_pair's_order": {"agree": 3, "disagree": 0}, "mean_difference": 11.8, "mean_absolute_difference_as_percent_of_the_mean_size": 5.7, "mean_absolute_difference_in_changes_between_members_as_percent_of_their_mean_size": 2.7}}}, {"quantity": "the length of the bond that breaks, in Å", "methods_and_checks": ["Relaxed in PBE0-D3(BJ), in the DFT code. On 33 measured gas-phase bond lengths, PBE0-D3(BJ) is off by a mean of 0.009 Å (0.5%), and passes the marks that were set beforehand."], "members": [{"member": "ZnHI", "PBE0-D3(BJ)": 2.408}, {"member": "SeHI", "PBE0-D3(BJ)": 2.505}, {"member": "TeHI", "PBE0-D3(BJ)": 2.687}]}]}